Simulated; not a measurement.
{"formula": "GdNi2Sn2", "space_group": "P4/nmm", "property": "magnetic ground state among collinear orders", "method": {"name": "r²SCAN", "program": "dft", "known_error": "On compounds whose moments are Gd's in our tests, it told rightly whether a magnet has a net moment or is an antiferromagnet in 74 of 88, and gave a net moment to 14 of the 68 antiferromagnets. Its competing phases and elements may have used one too. Put on one zero, their energies agreed within 0.13 meV per atom in nine of ten, but about one magnetic run in fifty ended in another state."}, "notes": ["The moments are spins alone, and a site's is that within a sphere whose radius is about 0.4 of its atom's shortest bond.", "A label such as Ni2 counts that element's sites, in the structure's order.", "The values with spin–orbit coupling rest on a further run, with no atom moved and the spins started along c. All the others leave it out.", "r²SCAN can choose the wrong magnetic order in a metal."], "caution": "Some of these results are doubtful; see the notes after them.", "values": {"magnetic_order": "antiferromagnetic", "kind_of_order_is_decided_in_this_method": true, "net_moment_μB_per_formula_unit": 0.0, "site_moments_μB": {"Gd": [7.13, -7.13], "Ni2": [0.03, -0.03]}, "with_spin_orbit": {"sizes_of_spin_moments_μB": {"Gd": 7.1}}, "without_it_on_the_same_k_points": {"sizes_of_spin_moments_μB": {"Gd": 7.13}}, "list_of_orders": [{"order": "the ground state's order (spins opposed in all of the Gd–Gd pairs at 4.37 Å, half at 5.70 Å, half at 6.14 Å and none at 6.17 Å)", "energy_meV_per_magnetic_atom": -2.1}, {"order": "parallel spins", "energy_meV_per_magnetic_atom": 0}, {"order": "spins opposed in half of the Gd–Gd pairs at 4.37 Å, half at 5.70 Å, half at 6.14 Å and all at 6.17 Å", "energy_meV_per_magnetic_atom": 0.3}, {"order": "spins opposed in none of the Gd–Gd pairs at 4.37 Å, all at 5.70 Å, all at 6.14 Å and none at 6.17 Å", "energy_meV_per_magnetic_atom": 2.0}]}, "structure": {"origin_choice": 2, "cell": {"a": 4.365, "c": 10.104}, "sites": [["Gd", "2c", 0.25, 0.25, 0.2373], ["Ni", "2a", 0.75, 0.25, 0], ["Ni", "2c", 0.25, 0.25, 0.629], ["Sn", "2b", 0.75, 0.25, 0.5], ["Sn", "2c", 0.25, 0.25, 0.8741]], "relaxed_in": "r²SCAN", "starting_structure": "a calculated one from the Open Quantum Materials Database"}, "ground_state": {"method": "r²SCAN", "program": "dft", "energy_above_hull_meV_per_atom": 0}, "notes_on_the_results": {"notes": ["By their coarse meshes of k-points, the list's energies can be several meV off.", "Spins are opposed in all of the Gd–Gd pairs at 4.37 Å and in half at 5.70 Å. The spins form alternating (110) layers, 3.1 Å apart.", "This is the lowest state found from six collinear starts. The list's distances and energies, per Gd, are from rougher runs with fewer k-points, on the structure relaxed from parallel spins. With the full k-points, and relaxed only where that promised a gain, this state lies 6.1 meV per Gd below parallel spins. Relaxing this order promised next to no gain, so its structure is the one to which the parallel start relaxed. The list leaves out further states, from +2.1 up."]}}